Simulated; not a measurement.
{"formula": "La2Pt2O7", "space_group": "Fd-3m", "property": "electronic permittivity and Born charges", "method": {"name": "HSE06 perturbation theory, with the ions held, on the structure from r²SCAN", "program": "dft", "known_error": "In our tests of HSE06 on 19 crystals without moments, the electronic permittivity was typically 2% from the measured one, and at worst 35% too low."}, "notes": ["The indices and the reflectance, at normal incidence, hold well below the gap and above the vibrations, and the polarisability is by Clausius and Mossotti's relation.", "Tensors have x along a and y in the plane of a and b, and a Born tensor is that of the atom at its site's listed position, with a row for each direction of the field. An element's sites are numbered in the structure's order.", "The structure's stability wasn't tested in HSE06.", "The values leave out spin–orbit coupling.", "The remaining notes are on the crystal's structure and ground state.", "In our tests on compounds of Rh, Ir, Pd, Pt or Au with oxygen or a halogen, the gap in r²SCAN was typically 30 to 50% narrower than HSE06's, which may itself be too wide."], "caution": "Some of these results are doubtful; see the notes after them.", "structure": {"origin_choice": 2, "cell": {"a": 10.541}, "sites": [["La", "16c", 0, 0, 0], ["Pt", "16d", 0.5, 0.5, 0.5], ["O", "8a", 0.125, 0.125, 0.125], ["O", "48f", 0.4188, 0.125, 0.125]], "relaxed_in": "r²SCAN", "starting_structure": "a calculated one from the Materials Project"}, "values": {"electronic_permittivity": 6.01, "refractive_index": 2.45, "principal_refractive_indices": [2.452, 2.452, 2.452], "birefringence": 0.0, "reflectance_below_the_gap": 0.177, "electronic_polarisability_Å3_per_formula_unit": 21.9, "electronic_permittivity_tensor": [[6.01, 0, 0], [0, 6.01, 0], [0, 0, 6.01]], "born_charges_e": [{"site": "La", "mean": 4.19, "tensor": [[4.19, 0.14, 0.14], [0.14, 4.19, 0.14], [0.14, 0.14, 4.19]]}, {"site": "Pt", "mean": 3.14, "tensor": [[3.14, -0.65, -0.65], [-0.65, 3.14, -0.65], [-0.65, -0.65, 3.14]]}, {"site": "O1", "mean": -2.81}, {"site": "O2", "mean": -1.97, "tensor": [[-1.35, 0, 0], [0, -2.29, -1.02], [0, -1.02, -2.29]]}]}, "ground_state": {"method": "r²SCAN", "program": "dft", "energy_above_hull_meV_per_atom": 1, "magnetic_order": "none"}, "notes_on_the_results": {"notes": ["Where the gap without exact exchange is narrow or closed, as it is here, HSE06's electronic permittivity can be far off."]}, "run_times": {"this_property": ["HSE06 single point (22 atoms, 16 k-points): 14 s on 16 vCPUs (AMD EPYC).", "HSE06 DFPT permittivity and Born charges with their ground state (22 atoms, 16 k-points, further k-points of its own for the field's response): 74 s on 16 vCPUs (AMD EPYC).", "Together these used 23 vCPU-minutes."]}}